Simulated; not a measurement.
{"formula": "MnPt12In3", "space_group": "P4/mmm", "property": "electric field gradients and quadrupole couplings", "method": {"name": "r²SCAN", "program": "dft", "known_error": "These runs use the DFT code's usual PAW data, as the ground state did."}, "notes": ["The gradients are for atoms at rest. Vzz is the tensor's principal value of largest size. A coupling is the size of eQVzz/h, for the isotope's tabulated quadrupole moment Q (Stone, IAEA, INDC(NDS)-0833, 2021). A site's number counts its element's sites in the structure's order.", "Spin–orbit coupling is left out, which can move the gradients at and beside Pt and In. In our tests it moved some heavy elements' by next to nothing, and Bi's in Bi₂Se₃ by over half.", "The gradients are those of the magnetic state, whose order, uneven filling of the orbitals or slight distortion can give a site a gradient or an asymmetry that the structure's symmetry forbids. Where it makes a site's atoms differ, the largest is given. An NQR line leaves out the hyperfine field of that order, which would split it.", "The remaining notes are on the crystal's structure and ground state.", "r²SCAN can give a metal moments that are too large, or that the real one lacks, and can choose the wrong order."], "caution": "Some of these results are doubtful; see the notes after them.", "structure": {"cell": {"a": 3.991, "c": 15.943}, "sites": [["Mn", "1a", 0, 0, 0], ["Pt", "1c", 0.5, 0.5, 0], ["Pt", "1d", 0.5, 0.5, 0.5], ["Pt", "2h", 0.5, 0.5, 0.2463], ["Pt", "4i", 0, 0.5, 0.1192], ["Pt", "4i", 0, 0.5, 0.3731], ["In", "1b", 0, 0, 0.5], ["In", "2g", 0, 0, 0.2468]], "relaxed_in": "r²SCAN", "starting_structure": "a calculated one from the Alexandria database"}, "values": {"sites": {"Mn": {"Vzz_1e21_V_per_m2": -0.37, "asymmetry": 0.0, "isotope": "55Mn", "quadrupole_coupling_size_MHz": 2.91, "highest_NQR_line_MHz": 0.874}, "Pt1": {"Vzz_1e21_V_per_m2": -5.73, "asymmetry": 0.0, "Vzz_axis": "along c"}, "Pt2": {"Vzz_1e21_V_per_m2": -9.88, "asymmetry": 0.0, "Vzz_axis": "along c"}, "Pt3": {"Vzz_1e21_V_per_m2": -8.91, "asymmetry": 0.0, "Vzz_axis": "along c"}, "Pt4": {"Vzz_1e21_V_per_m2": -7.39, "asymmetry": 0.02, "Vzz_axis": "at right angles to c"}, "Pt5": {"Vzz_1e21_V_per_m2": -10.6, "asymmetry": 0.13, "Vzz_axis": "at right angles to c"}, "In1": {"Vzz_1e21_V_per_m2": null}, "In2": {"Vzz_1e21_V_per_m2": 0.47, "asymmetry": 0.0, "isotope": "115In", "quadrupole_coupling_size_MHz": 8.84, "highest_NQR_line_MHz": 1.47}}}, "ground_state": {"method": "r²SCAN", "program": "dft", "energy_above_hull_meV_per_atom": 6, "magnetic_order": "ferromagnetic", "kind_of_order_is_decided_in_this_method": false}, "notes_on_the_results": {"notes": ["In 10²¹ V/m², Vzz comes out as +0.21 (asymmetry 0.00) at In1. That isn't given as a value, since it changes much with the k-points.", "At Pt1, a coarser mesh of k-points changes the gradient by 5%.", "By Löwdin's projections in the DFT code, Pt2's d orbitals hold 9.02 electrons, and dxy + dx²−y² − (dxz + dyz)/2 − dz² is +0.06, with z along the axis of Vzz; Pt3's d orbitals hold 9.03 electrons, and dxy + dx²−y² − (dxz + dyz)/2 − dz² is +0.06, with z along the axis of Vzz; Pt5's d orbitals hold 9.02 electrons, and dxy + dx²−y² − (dxz + dyz)/2 − dz² is +0.06, with z along the axis of Vzz. These counts move charge from anions to cations, so they compare only between sites with like neighbours, and to about 0.03 electron. A positive imbalance makes Vzz more positive, but uneven p orbitals, which aren't counted, often outweigh it.", "The gradient at Pt1, Pt2, Pt3, Pt4 and Pt5 is what is left of large parts that cancel.", "At Mn and In2, a coarser mesh of k-points may change the gradient by up to a quarter, or by 0.04 × 10²¹ V/m² where it is small.", "We haven't compared a gradient at Pt1, Pt2, Pt3, Pt4 and Pt5 with measurement, so the known error doesn't cover it.", "The remaining notes are on the crystal's structure and ground state.", "The magnetic order is undecided, since the lowest states are too close to rank with confidence."]}, "run_times": {"this_property": ["r²SCAN single point with electric field gradients (16 atoms, 726 k-points, spin-polarised): 2.4 min on 16 vCPUs (Intel Xeon).", "r²SCAN single point with electric field gradients on a coarser k-mesh as a check (16 atoms, 324 k-points, spin-polarised): 1.9 min on 4 vCPUs (Intel Xeon).", "r²SCAN single point (16 atoms, 1,152 k-points, spin-polarised): 2.8 min on 16 vCPUs (Intel Xeon).", "Together these used 90 vCPU-minutes."]}}